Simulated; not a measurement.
{"formula": "YIrPdIn", "space_group": "F-43m", "property": "orbital make-up of the electronic states", "method": {"name": "r²SCAN, with Löwdin's projections of the states", "program": "our DFT code", "known_error": "In our tests on 61 crystals, our DFT code and VASP agreed within 0.05 eV on a centre and 1 point on a share nine times in ten, but another choice of orbitals often changes a share by 10 to 60% of itself, and typically moves a centre by 0.1 eV, or by 0.3 for an early metal's d and 0.7 for a metal's p."}, "notes": ["Our DFT code projects the states on free atoms' orbitals, made orthogonal by Löwdin's method, and our own script averages over energy, so counts and shares are approximate.", "A shell's centre is the mean energy of the middle 80% of its filled states, over all its element's atoms, and its marks are the means around their 10% and 90% points. Its count includes its share of the bonds, so a formally empty shell has one too.", "Energies are from the Fermi level, and states are counted down to −12 eV, or −17 for Y 4d, In 5s and In 5p. A shell may have gaps between its marks, so its centre is a mean and needn't be a level. Weight in a distant band can pull a mark far out, and the centre too.", "Densities of states are of both spins, and are converged to about 5%, except beside narrow peaks and in dips. Those at the Fermi level are averaged over about 0.1 eV, so beside a steep edge they take in its tail.", "The rest of the states lies in shells that aren't named, such as most elements' outer s, or in no orbital, as between the atoms. Most metals' empty p shells aren't projected on, so their neighbours' counts and shares take in part of that weight.", "The d shell of Y is wide enough to take in part of the neighbours' states, so its weight in the filled states and at the Fermi level can be too high.", "These states are calculated without spin–orbit coupling, which would split In 5p and Ir 5d."], "structure": {"cell": {"a": 6.689}, "sites": [["Y", "4a", 0, 0, 0], ["Ir", "4c", 0.25, 0.25, 0.25], ["Pd", "4d", 0.75, 0.75, 0.75], ["In", "4b", 0.5, 0.5, 0.5]], "relaxed_in": "r²SCAN", "starting_structure": "a calculated one from the Alexandria database"}, "values": {"filled_shells": {"Y 4d": {"electrons_per_atom": 2.1, "centre_eV": -2.98, "lower_mark_eV": -5.9, "upper_mark_eV": -0.6}, "Ir 5d": {"electrons_per_atom": 8.2, "centre_eV": -2.31, "lower_mark_eV": -3.9, "upper_mark_eV": -1.2}, "Pd 4d": {"electrons_per_atom": 9.3, "centre_eV": -3.26, "lower_mark_eV": -4.4, "upper_mark_eV": -1.9}, "In 5s": {"electrons_per_atom": 1.1, "centre_eV": -6.36, "lower_mark_eV": -7.8, "upper_mark_eV": -1.7}, "In 5p": {"electrons_per_atom": 2.1, "centre_eV": -3.3, "lower_mark_eV": -5.2, "upper_mark_eV": -0.6}}, "states_at_the_fermi_level_per_eV_per_atom": 0.46, "mean_states_per_eV_per_atom_in_ranges_from_the_fermi_level": {"−1.5 to 0 eV": 0.51, "−0.3 to 0 eV": 0.56, "0 to 0.3 eV": 0.46, "0 to 1.5 eV": 0.48}, "shares_at_the_fermi_level_percent": {"Ir 5d": 26, "Y 4d": 23, "In 5p": 22, "Pd 4d": 13, "In 5s": 3, "the rest": 12}, "states_at_the_fermi_level_per_eV_per_atom_of_its_element": {"Y 4d": 0.44, "Ir 5d": 0.48, "Pd 4d": 0.25, "In 5s": 0.058, "In 5p": 0.41}}, "ground_state": {"method": "r²SCAN", "program": "our DFT code", "energy_above_hull_meV_per_atom": 99, "magnetic_order": "none"}, "notes_on_the_results": {"notes": ["Within 1.5 eV of the Fermi level the density of states, per eV and atom and averaged over about 0.1 eV, is highest (0.82) at −1.35 eV. Within 1.5 eV of the Fermi level it is lowest (0.23) at −0.65 eV."]}, "run_times": {"this_property": ["Our DFT code, r²SCAN single point with density of states (4 atoms, 9×9×9 k-mesh, 17×17×17 k-mesh for the density of states): 24 s on 4 vCPUs (Intel Xeon)."]}}